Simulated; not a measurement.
{"formula": "Ca2ScSbO6", "space_group": "P2_1/c", "property": "point defect", "of": {"defect": "Sc on Ca's site"}, "method": {"name": "r²SCAN supercell at one k-point, searched from several starting structures in PBEsol, corrected for its size, and set against HSE06's band edges", "program": "VASP 6.6.1, with our DFT code for the band edges and the permittivity, and pydefect 0.10.1 for the correction", "known_error": "This sort of defect wasn't checked systematically, but donors' levels deeper than 0.1 eV were 0.4 eV from measured ones on average, and anion vacancies' 0.6 eV; formation energies were 0.5 eV off for Schottky and Frenkel pairs, nearly all in halides, and a like calculation of neutral oxygen vacancies was 0.8 eV off."}, "notes": ["Charges from +1 to −1 were calculated, in a supercell of 80 atoms whose images lie 11.0 Å apart. There, at one mean-value k-point, away from Γ, VASP relaxed eleven defect structures with PBEsol, and then, with r²SCAN, the best at each charge that the defect held. A relaxation stops, often at its first step in the second functional, once it is predicted to gain under 4 meV more in the first or 8 meV in the second, and that gain is counted. One that runs out of steps may have up to 50 meV left. The size correction (after Kumagai and Oba) uses a static permittivity of 16 to 21 by axis.", "Where Sc has a partly filled d or f shell, its levels are less sure, since r²SCAN misplaces such a shell.", "The remaining notes are on the crystal's structure and ground state.", "The gap in r²SCAN is typically 20 to 30% too narrow, by our tests."], "caution": "Some of these results are doubtful; see the notes after them.", "structure": {"cell": {"a": 5.49, "b": 5.643, "c": 9.582, "beta": 124.96}, "sites": [["Ca", "4e", 0.2624, 0.05, 0.7497], ["Sc", "2a", 0, 0, 0], ["Sb", "2d", 0.5, 0, 0.5], ["O", "4e", 0.1615, 0.0329, 0.2574], ["O", "4e", 0.2583, 0.6974, 0.049], ["O", "4e", 0.3582, 0.211, 0.0519]], "relaxed_in": "r²SCAN", "starting_structure": "a calculated one from the Materials Project"}, "values": {"host_band_gap_eV": 5.78, "stable_charges": [1, -1], "further_charges_may_be_stable": true, "transition_levels": [{"charges": "+1/-1", "above_valence_band_eV": 4.76, "below_conduction_band_eV": 1.03}], "formation_energy_with_fermi_level_at_valence_band_top_eV": {"+1": -2.46, "-1": 7.05}, "formation_energy_with_fermi_level_in_mid_gap_eV": 0.43, "growth_for_these_energies": {"favours_the_defect": "most", "chemical_potentials_from_elements_at_0_K_eV": {"Sc": -6.08, "Ca": -4.67}, "in_equilibrium_with": ["elemental Sb", "solid Ca₂Sb₂O₇ from the Materials Project", "solid Sc₂O₃ from the Materials Project"]}, "opposite_growth": {"chemical_potentials_from_elements_at_0_K_eV": {"Sc": -8.6, "Ca": -5.34}, "in_equilibrium_with": ["O₂ gas at 1000 K and 1 bar", "solid CaO from the Materials Project", "solid Ca₂Sb₂O₇ from the Materials Project"], "adds_to_formation_energy_eV": 1.84}}, "ground_state": {"method": "r²SCAN", "program": "our DFT code", "energy_above_hull_meV_per_atom": 0, "magnetic_order": "none"}, "notes_on_the_results": {"notes": ["Aligned by the mean electrostatic potential, HSE06's valence-band top lies 0.78 eV below r²SCAN's, and its conduction-band bottom 0.46 eV above r²SCAN's, whose gap is 4.54 eV with the supercell's settings. These values leave out spin–orbit coupling, which hardly changes the ground state's gap. Unless it is said below, a deep level stays put while those edges move, so its depth changes by that edge's shift.", "The level (+1/−1) takes more than one electron at once, but there the charge 0 lies 0.03 eV higher with its electron self-trapped (and its self-interaction taken out), so near that a negative U isn't shown.", "At a charge of +1, it has 8 O at 2.17 to 2.81 Å, where Ca had 8 O at 2.34 to 2.78 Å. At a charge of −1, it has 6 O at 1.96 to 2.43 Å, where Ca had 8 O at 2.34 to 2.78 Å (of which 2 O are now 3.07 Å away), and lies 0.3 Å off the site, and one O atom has moved 0.7 Å towards the defect's site.", "The following capture's numbers are only for information, and aren't settled, since one of its two states is never stable. At a charge of 0 the defect can capture a hole from the valence-band top, which frees 4.79 eV. The atoms then move, by 1.5 amu^½ Å in mass-weighted distance, and give 1.40 eV to phonons, so the emission peaks at 3.39 eV. Of that relaxation, 0.37 eV is the correction for the cell's size, mostly for the ions' polarisation beyond it. The motion and its forces are only those within the cell. By the forces that set off that motion, the phonons' mean energy is 76 meV, and so the Huang–Rhys factor is 18. That makes the band 0.77 eV wide at half its height in the cold, and 0.81 eV at 300 K. The two states' parabolas cross 2.0 eV up, which is the classical barrier to capture without light. Any error in HSE06's gap passes into these energies. This capture is at the level (+1/0), 4.79 eV above the valence-band top and 0.99 eV below the conduction-band bottom. That isn't among the levels above, since the state at a charge of 0 misses being stable by 0.03 eV where it comes nearest. In that state the electron traps itself. 30% of its orbital is on one Sb, with 48% in all on six O nearby. The Sb's 6 bonds to O, of 1.97 to 2.01 Å, lengthen by between 0.07 and 0.17 Å.", "With the Fermi level at the valence-band top, the formation energy is 2.33 eV at a charge of 0. By these runs that charge is never stable.", "O₂ is taken as no richer than at 1000 K and 1 bar, and all else is at 0 K. With the Fermi level less than 2.46 eV above the valence-band top its energy is below zero, so it would form until it had pushed the Fermi level back.", "Only the nearest neighbours are listed, so longer bonds may be left out. HSE06 often makes so wide a gap too narrow, by a few tenths of an eV or, in the widest, by over 2 eV, so levels may lie further from one edge or both than is given, and one just inside the true gap may be missed. The edges' error also passes into the formation energies of charged states, and of those with a shallow or localised carrier."]}, "run_times": {"this_property": ["Our DFT code, r²SCAN single point (20 atoms, 36 k-points): 13 s on 4 vCPUs (AMD EPYC).", "Our DFT code, HSE06 single point with band energies (20 atoms, 24 k-points, bands at 1 k-point): 56 s on 16 vCPUs (AMD EPYC).", "Our DFT code, r²SCAN single point with band energies (20 atoms, 72 k-points, bands at 4 k-points): 20 s on 4 vCPUs (AMD EPYC).", "Our DFT code, r²SCAN DFPT Γ-point phonons, permittivity and Born charges with their ground state (20 atoms, 36 k-points, further k-points of its own for the field's response): 42 s on 16 vCPUs (AMD EPYC).", "pydefect, finite-size charge corrections, 18 runs: 2 to 3 s each on 4 vCPUs, summing to 38 s.", "Its runs, timed or not, include those on the perfect crystal, and any on an element, but not those behind its hull of competing phases."]}}